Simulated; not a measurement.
{"formula": "NaSr2NpTe4", "space_group": "P2/m", "property": "effective masses", "method": {"name": "r²SCAN+rVV10 without spin–orbit coupling or phonons, as the bare bands' conductivity masses, averaged over each edge's carriers at 300 K", "program": "The DFT code and BoltzTraP2 26.3.1", "known_error": "We have no test on magnets or on f bands, whose masses depend strongly on the functional."}, "notes": ["A carrier's mass is the harmonic mean over directions.", "The distance to the next band is the least at one k-point, among the states within 0.1 eV of the edge.", "The moments are held in their order, which a real crystal may have lost at 300 K. Another order, even of nearly the same energy, can halve or double a heavy mass.", "In reality an actinide's 5f bands are much changed by spin–orbit coupling and by correlation, which are left out, so the figures for any edge that is made of them are only a rough guide.", "The remaining notes are on the crystal's structure and ground state.", "A partly filled 5f shell has several states in r²SCAN, and a calculation can end in one that is up to 0.1 eV per atom above the lowest, with another gap and another ranking of the magnetic orders.", "The ground state's moments on neptunium are the spins alone, without the orbital moments that spin–orbit coupling brings. The real moments on neptunium, and their order, may be quite different, or they may vanish.", "With moments on an open 5f shell, the gap in r²SCAN+rVV10 was typically one to two thirds of HSE06's in our tests, both without spin–orbit coupling, which may narrow them.", "With spin–orbit coupling a gap in r²SCAN+rVV10 is usually too narrow, so it needn't be nearer the real one than the gap without.", "r²SCAN+rVV10 can choose the wrong magnetic order, or give one to a crystal that really has none."], "values": {"electron_mass_mₑ": 0.42, "electron_masses_by_direction_mₑ": {"along b": 0.25, "along [101]": 0.35, "along [10−1]": 3.7}, "electron_density_of_states_mass_mₑ": 0.64, "effective_density_of_conduction_states_at_300_K_per_cm3": 1.3e+19, "distance_to_the_next_conduction_band_of_its_spin_eV": 0.44, "hole_mass_mₑ": 1.0, "hole_masses_by_direction_mₑ": {"along [10−1]": 0.49, "along [101]": 1.7, "along b": 2.6}, "hole_density_of_states_mass_mₑ": 1.1, "effective_density_of_valence_states_at_300_K_per_cm3": 2.8e+19, "distance_to_the_next_valence_band_of_its_spin_eV": 0.14}, "structure": {"cell": {"a": 7.966, "b": 4.621, "c": 7.964, "beta": 108.91}, "sites": [["Na", "1a", 0, 0, 0], ["Sr", "1e", 0.5, 0.5, 0], ["Sr", "1g", 0.5, 0, 0.5], ["Np", "1f", 0, 0.5, 0.5], ["Te", "2m", 0.2363, 0, 0.7428], ["Te", "2n", 0.2402, 0.5, 0.2534]], "relaxed_in": "r²SCAN+rVV10", "starting_structure": "a calculated one from the Alexandria database"}, "ground_state": {"method": "r²SCAN+rVV10", "program": "dft", "energy_above_hull_meV_per_atom": 30, "magnetic_order": "antiferromagnetic"}, "notes_on_the_results": {"notes": ["The magnetic cell is twice as large as the crystal's primitive cell. That folds the bands, so the next band can be the same one, brought from another wavevector."]}, "run_times": {"this_property": ["r²SCAN+rVV10 single point with band energies, 6 runs (16 atoms, 64 k-points, spin-polarised): from 78 s (bands at 32 k-points) to 13 min (bands at 320 k-points) on 16 vCPUs (Intel Xeon), summing to 38 min.", "BoltzTraP2, band interpolation and Boltzmann transport (16 atoms, 12 bands, 671 irreducible k-points): 25 s on 4 vCPUs (AMD EPYC).", "Together these used 10 vCPU-hours."]}}